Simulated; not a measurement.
{"formula": "Zr2Ni2IrPtAl2", "space_group": "P-4m2", "property": "Mössbauer parameters", "of": {"nucleus": "193Ir"}, "method": {"name": "r²SCAN", "program": "dft", "known_error": "These runs use the DFT code's usual PAW data, as the ground state did."}, "notes": ["The hyperfine field rests on the calculated magnetic order, leaves out its orbital and dipolar parts, which can be as large, and isn't given as a value. It has hardly been tested at this nucleus, and may be several times off.", "Spin–orbit coupling is left out, which can move the gradients at and beside Ir and Pt. In our tests it moved some heavy elements' by next to nothing, and Bi's in Bi₂Se₃ by over half.", "The gradients are those of the magnetic state, whose order, uneven filling of the orbitals or slight distortion can give a site a gradient or an asymmetry that the structure's symmetry forbids."], "caution": "The crystal's structure or ground state is in some doubt; see the notes after the results.", "values": {"sites": {"Ir": {"isomer_shift_mm_per_s": 1.25, "quadrupole_splitting_mm_per_s": 0.12, "Vzz_1e21_V_per_m2": 0.71, "asymmetry": 0.77, "Vzz_axis": "along c", "contact_hyperfine_field_T": null}}}, "structure": {"cell": {"a": 4.383, "c": 6.397}, "sites": [["Zr", "2g", 0, 0.5, 0.2484], ["Ni", "1a", 0, 0, 0], ["Ni", "1c", 0.5, 0.5, 0.5], ["Ir", "1b", 0.5, 0.5, 0], ["Pt", "1d", 0, 0, 0.5], ["Al", "2g", 0, 0.5, 0.7542]], "relaxed_in": "r²SCAN", "starting_structure": "a calculated one from the Open Quantum Materials Database"}, "ground_state": {"method": "r²SCAN", "program": "dft", "energy_above_hull_meV_per_atom": 67, "magnetic_order": "antiferromagnetic", "kind_of_order_is_decided_in_this_method": false}, "notes_on_the_results": {"notes": ["The parameters are for atoms at rest. Velocities are for the γ ray of 73 keV. The splitting has the sign of eQVzz, for the ground level's tabulated quadrupole moment Q of +751 mb (Stone, IAEA, INDC(NDS)-0833, 2021).", "At Ir, a coarser mesh of k-points changes the quadrupole splitting by 0.01 mm/s.", "At Ir the calculation gives a contact hyperfine field of size 8.2 T.", "By Löwdin's projections in the DFT code, Ir's d orbitals hold 8.05 electrons, and dxy + dx²−y² − (dxz + dyz)/2 − dz² is −0.03, with z along the axis of Vzz. These counts move charge from anions to cations, so they compare only between sites with like neighbours, and to about 0.03 electron. A positive imbalance makes Vzz more positive, but uneven p orbitals, which aren't counted, often outweigh it.", "The isomer shift is against Ir metal, from the density at the nucleus by a straight line that is fitted to the measured shifts of 7 sites. So few sites make the known error itself unsure, and five of them are complex ions, which we calculated in salts of our own choice.", "The remaining notes are on the crystal's structure and ground state.", "Only some starts reach its moments, and DFT often gives such a metal moments that the real one lacks, so this one's may not be real."]}, "run_times": {"this_property": ["r²SCAN single point with electric field gradients (16 atoms, 770 k-points, spin-polarised): 4.3 min on 16 vCPUs (Intel Xeon).", "r²SCAN single point with electric field gradients on a coarser k-mesh as a check (16 atoms, 360 k-points, spin-polarised): 80 s on 16 vCPUs (Intel Xeon).", "r²SCAN single point (16 atoms, 384 k-points, spin-polarised): 1.7 min on 16 vCPUs (AMD EPYC).", "Together these used 2.0 vCPU-hours."]}}